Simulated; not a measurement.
{"guest": "Cl", "face": "Rh(211)", "about": "Cl on the face and between the atoms under it. That bears on whether it gathers at the face of a growing film of Rh, or is buried in it. The face was cut from the crystal with a = 3.81 Å. It has (111) terraces three atoms wide, between (100) steps. In r²SCAN+rVV10 a thinner clean slab has a lower magnetic state, which isn't used.", "coverage": "1 Cl atom in the cell, or 1.4 on each nm²", "method": "Plane-wave PAW DFT in VASP 6.6.1, with its usual datasets at 450 eV. rev-vdW-DF2 made the structures, from the proposals of the learned potential PET-MAD. RPBE, BEEF-vdW and r²SCAN+rVV10 are single points on those, with all lengths scaled to each one's own lattice. The face is an ideal one, in a small cell with no other defect, and energies are electronic unless they say otherwise. The slab is Rh56, 10.0 Å thick with its lowest 16 atoms held, in a cell of 0.71 nm² by 23.6 Å. Its k-mesh is 3×3 for structures and 4×4 shifted for energies, which are extrapolated from a Gaussian smearing of 0.2 eV, and have a dipole correction. The slab's runs have no spin, and each state was tested for a magnet from one start in rev-vdW-DF2. Against rev-vdW-DF2's, lengths are +1.2% in RPBE, +1.2% in BEEF-vdW, -0.3% in r²SCAN+rVV10. A depth is measured from the surface that a ball of radius 4 Å traces as it rolls over the film's nuclei. An atom is on the face where that is negative, shallow down to 2.15 Å, and deep from there to 4.3 Å.", "search": "PET-MAD relaxed 182 starts of the atom, on the face and under it, and found 10 minima that leave the other atoms on their sites. DFT relaxed the lowest few of each zone, and also started in up to three shallow holes where PET-MAD has no minimum. A zone's state is the lowest that ended there. Any structure in which whole planes of the film had slid was set aside, even if lower, since these values are for the unfaulted film. PET-MAD then tried 96 bands between near minima, and 48 pushes of the atom. A top is the highest saddle that DFT converged on the lowest route that was found between two states, and was followed down on both sides. A route may begin at any site on the face whose depth is less than −0.8 Å, since moves along the face are taken to be easier. A lower state or route may exist, and a hop this near the face needn't have the bulk's barrier.", "known_errors": ["Our check against measurements, mostly quoted ones, had only lone atoms in pure metals, with no halogen and only two on a lattice site. It added the interstitials' zero-point energies. For the deepest H's energy against the enthalpy of solution in the bulk, in 14 cases (H), rev-vdW-DF2 was off by a mean 0.11 eV (24% of their mean size), and by 21% in the changes between them, which met our mark. The first figure is 42% in RPBE, 52% in BEEF-vdW and 23% in r²SCAN+rVV10. For the face's state against the deepest, beside the enthalpy of segregation, in 15 cases (C, S, Si and H), rev-vdW-DF2 was off by a mean 0.29 eV (23% of their mean size), and by 56% in the changes between them, which missed our mark. The first figure is 25% in RPBE, 25% in BEEF-vdW and 30% in r²SCAN+rVV10. Those on a lattice site were off by 0.70 eV (50%) and 0.75 eV (79%), against measurements that we had marked beforehand as weak.", "For the barriers against measured ones, most of which are of diffusion in the bulk and were set beside the inner hop's, in 15 cases (C, H, N and O), rev-vdW-DF2 was off by a mean 0.24 eV (18% of their mean size), and by 34% in the changes between them, which missed our mark. The first figure is 17% in RPBE, 19% in BEEF-vdW and 19% in r²SCAN+rVV10.", "In random samples, the differences between a case's states and tops moved by a mean 0.01 eV (1% of their mean size) and at most 0.10 eV, in 174 cases, with two more k-points each way in rev-vdW-DF2. Lone atoms' formation energies then moved by a mean 0.01 eV (1% of their mean size) and at most 0.14 eV, in 171 cases. The Bader charges' grid wasn't tested.", "Our DFT code, a second code with its own datasets, differed on the energies between states and tops by a mean 0.02 eV (1% of their mean size) and at most 0.14 eV, in 122 cases, and in r²SCAN+rVV10 by a mean 0.02 eV (1% of their mean size) and at most 0.15 eV, in 122 cases. It didn't repeat the formation energies.", "On lattice sites, a larger slab moved those differences in rev-vdW-DF2 by a mean 0.11 eV (13% of their mean size) and at most 0.53 eV, in 18 cases, and the formation energies by a mean 0.09 eV (5% of their mean size) and at most 0.59 eV, in 20 cases.", "Between the atoms, a larger slab moved those differences in rev-vdW-DF2 by a mean 0.08 eV (4% of their mean size) and at most 0.37 eV, in 9 cases, and the formation energies by a mean 0.05 eV (4% of their mean size) and at most 0.20 eV, in 9 cases.", "With three times the starts, on the same potential, 1 of 119 states and 1 of 15 tops were new or over 0.05 eV lower."], "states": {"on the face": {"formation_energy_eV": {"from": "HCl less ½ H2, in the gas", "rev-vdW-DF2": -1.68, "RPBE": -1.24, "BEEF-vdW": -1.45, "r²SCAN+rVV10": -1.82, "range": "0.58 eV, 37% of their mean size", "signs": "agree"}, "in_rev-vdW-DF2": {"depth_Å": -2.14, "height_over_the_clean_face's_outermost_atoms_Å": 1.92, "nearest_neighbours_Å": {"Rh": [2.34, 2.34]}, "bader_charge_e": -0.38, "largest_move_of_a_film_atom_Å": 0.06, "strain_energy_of_the_film_without_its_guests_on_the_structures_mesh_eV": 0.05, "wavenumbers_cm-1": "62 171 265", "it_and_its_neighbours_Å": "Cl 0.00 0.00 1.92; Rh -1.07 -0.91 0.04; Rh 0.68 1.23 0.04"}}, "shallow": "No minimum was found that leaves the other atoms on their sites. DFT's starts there ended 2 on the face and 1 with one of the film's atoms moved by over 1.5 Å. The lowest structure at that depth, with one of the film's atoms moved by over 1.5 Å, lies +5.18 eV from the state on the face, in rev-vdW-DF2 on the structures' mesh.", "deep": {"formation_energy_eV": {"from": "HCl less ½ H2, in the gas", "rev-vdW-DF2": 6.01, "RPBE": 6.3, "BEEF-vdW": 5.98, "r²SCAN+rVV10": 6.17, "range": "0.32 eV, 5% of their mean size", "signs": "agree"}, "energy_over_that_on_the_face_eV": {"rev-vdW-DF2": 7.69, "RPBE": 7.54, "BEEF-vdW": 7.43, "r²SCAN+rVV10": 7.99, "range": "0.56 eV, 7% of their mean size", "signs": "agree"}, "in_rev-vdW-DF2": {"depth_Å": 3.13, "height_over_the_clean_face's_outermost_atoms_Å": -3.59, "nearest_neighbours_Å": {"Rh": [2.16, 2.16, 2.17, 2.17, 2.18, 2.2]}, "bader_charge_e": -0.34, "largest_move_of_a_film_atom_Å": 0.45, "strain_energy_of_the_film_without_its_guests_on_the_structures_mesh_eV": 2.7, "wavenumbers_cm-1": "362 391 410", "it_and_its_neighbours_Å": "Cl 0.00 0.00 -3.59; Rh -0.04 1.98 -2.73; Rh -1.95 -0.36 -2.73; Rh 1.88 0.40 -4.61; Rh -0.02 -1.92 -4.61; Rh 0.98 -0.80 -1.82; Rh -0.94 0.77 -5.43"}}}, "barriers": {"from the face to the deep state": "Unknown, which doesn't show that it's high. The search hadn't ended after 68 DFT calculations."}, "doubts": ["Some of these results are doubtful; see the notes after them."], "notes_on_the_results": {"doubts": ["The deep state isn't the lowest that was found. A structure with one of the film's atoms moved by over 1.5 Å lies 2.25 eV lower, in rev-vdW-DF2 on the structures' mesh, and such structures weren't sought for themselves."]}, "run_times": ["rev-vdW-DF2 single points on a crystal at several volumes in VASP (1 atoms): 361 s on 16 vCPUs (AMD EPYC).", "RPBE single points on a crystal at several volumes in VASP (1 atoms): 28 s on 16 vCPUs (Intel Xeon).", "BEEF-vdW single points on a crystal at several volumes in VASP (1 atoms): 242 s on 16 vCPUs (Intel Xeon).", "r²SCAN+rVV10 single points on a crystal at several volumes in VASP (1 atoms): 82 s on 16 vCPUs (AMD EPYC).", "a search with the learned potential PET-MAD, 4 runs (56 to 57 atoms): 48 to 5,427 s each on 16 vCPUs (AMD EPYC, Intel Xeon).", "rev-vdW-DF2 relaxation of a slab in VASP, with the learned potential PET-MAD choosing the steps, 14 runs (56 to 57 atoms): 1,282 to 17,238 s each on 16 vCPUs (AMD EPYC, Intel Xeon).", "rev-vdW-DF2 single point on a slab in VASP, with Bader's charges by critic2, 3 runs (56 to 57 atoms): 820 to 1,352 s each on 16 vCPUs (AMD EPYC).", "RPBE, BEEF-vdW and r²SCAN+rVV10 single points on a slab in VASP, 3 runs (56 to 57 atoms): 3,254 to 4,864 s each on 16 vCPUs (AMD EPYC, Intel Xeon).", "rev-vdW-DF2 test for spin in VASP (56 atoms): 4,342 s on 16 vCPUs (AMD EPYC).", "rev-vdW-DF2 test for spin, force constants of a guest, and single point without it in VASP, 2 runs (57 atoms): 5,419 to 13,967 s each on 16 vCPUs (AMD EPYC, Intel Xeon).", "rev-vdW-DF2 search for a saddle in VASP, with the learned potential PET-MAD choosing the steps, 2 runs (57 atoms): 2,599 to 4,967 s each on 16 vCPUs (AMD EPYC).", "rev-vdW-DF2 relaxations from a saddle's two sides in VASP, with the learned potential PET-MAD choosing the steps, 2 runs (57 atoms): 12,012 to 12,230 s each on 16 vCPUs (AMD EPYC).", "rev-vdW-DF2 band between two minima in VASP, with the learned potential PET-MAD choosing the steps, 2 runs (57 atoms): 29,095 to 29,101 s each on 32 vCPUs (AMD EPYC, Intel Xeon).", "rev-vdW-DF2 relaxation of a molecule, and its single points in four functionals, in VASP, 2 runs (2 atoms): 132 to 182 s each on 16 vCPUs (AMD EPYC)."]}